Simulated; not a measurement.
{"formula": "Ho2Co3Ge5", "space_group": "C2/c", "property": "plasma frequency and Fermi velocity", "method": {"name": "r²SCAN", "program": "Our DFT code and BoltzTraP2 26.3.1", "known_error": "In our tests on 28 metals, its plasma frequencies missed the measured ones by 13% in the median and were mostly too high, most of all in the magnets Fe and FeSn, at 1.7 and 2.6 times the measured."}, "notes": ["BoltzTraP2 interpolated the bands from 1455 irreducible k-points. The sums over the Fermi surface are at 300 K, without spin–orbit coupling. The plasma frequency is Drude's, unscreened. All electrons are taken to have one mean free path λ, which isn't calculated. Correlations that make electrons heavier are left out.", "These are the figures of the magnetic order that is given, and can change much with that order.", "The remaining notes are on the crystal's structure and ground state.", "Ho is calculated as trivalent, with its 4f electrons held in the core, so their moment and levels are left out. Its PAW file is pslibrary's, regenerated with an added f projector that was set by agreement with VASP.", "r²SCAN can give a metal moments that are too large, or that the real one lacks, and can choose the wrong order."], "structure": {"cell": {"a": 10.938, "b": 11.692, "c": 5.705, "beta": 119.49}, "sites": [["Ho", "8f", 0.2338, 0.1383, 0.2329], ["Co", "4e", 0, 0.5045, 0.25], ["Co", "8f", 0.0989, 0.1399, 0.6205], ["Ge", "4e", 0, 0.0091, 0.25], ["Ge", "4e", 0, 0.2697, 0.25], ["Ge", "4e", 0, 0.7167, 0.25], ["Ge", "8f", 0.168, 0.4068, 0.1727]], "relaxed_in": "r²SCAN", "starting_structure": "a calculated one from the Materials Project"}, "values": {"plasma_frequency_eV": 2.37, "rms_fermi_velocity_1e5_m_per_s": 2.87, "resistivity_times_mean_free_path_1e-16_ohm_m2": 29.1, "lowest_plasma_frequency_eV": 2.2, "highest_plasma_frequency_eV": 2.54, "resistivity_times_mean_free_path_along_best_axis_1e-16_ohm_m2": 26.1, "resistivity_times_mean_free_path_along_worst_axis_1e-16_ohm_m2": 30.9, "spin_polarisation_of_current_percent": 37}, "ground_state": {"method": "r²SCAN", "program": "our DFT code", "energy_above_hull_meV_per_atom": 0, "magnetic_order_without_4f_moments": "ferromagnetic"}, "notes_on_the_results": {"notes": ["The plasma frequency is 2.54 eV at 4° from [10−1], 2.36 along b and 2.20 at 23° from the normal to the ab plane, with a root mean square of 2.37.", "The resistivity times λ is 26.1 × 10⁻¹⁶ Ω m² at 8° from [10−1], 30.7 along b and 30.9 at 27° from the normal to the ab plane, with a harmonic mean of 29.1.", "The mean plasma frequency is 1.96 eV for the majority spin and 1.33 eV for the minority spin, which add in squares. In these sums the two spins have 0.19 and 0.23 states per eV and atom, with root-mean-square velocities of 3.55 and 2.16 × 10⁵ m/s. With one relaxation time, the current's spin polarisation is 37%, in favour of the majority spin."]}, "run_times": {"this_property": ["Our DFT code, r²SCAN single point with band energies, 11 runs (20 atoms, 324 k-points, spin-polarised): from 70 s (bands at 73 k-points) to 3.1 min (bands at 320 k-points) on 16 vCPUs (AMD EPYC), summing to 24 min.", "BoltzTraP2, band interpolation and Boltzmann transport, 4 runs (20 atoms): from 3 s (14 bands, 73 irreducible k-points) to 15 s (15 bands, 1,455 irreducible k-points) on 4 vCPUs (AMD EPYC), summing to 26 s.", "Together these used 6.3 vCPU-hours."]}}